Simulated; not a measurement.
{"formula": "CdZnTe2", "space_group": "R3m", "property": "point defect", "of": {"defect": "Al on Zn's site"}, "method": {"name": "HSE06 supercell at one k-point, with the atoms held where r²SCAN+rVV10 left them after a search in PBEsol, and corrected for its size", "program": "VASP 6.6.1, with our DFT code for the band gap and the permittivities, and pydefect 0.10.1 for the correction", "known_error": "Twenty donors' levels were 0.13 eV from measured ones on average, but the eight deeper than 0.1 eV were 0.3 off and the worst 1.2."}, "notes": ["Charges from +1 to −1 were calculated, in a supercell of 48 atoms whose images lie 11.8 Å apart. There, at one mean-value k-point, away from Γ, VASP relaxed twelve defect structures with PBEsol, and then, with r²SCAN+rVV10, the best at each charge that the defect held. A relaxation stops, often at its first step in the second functional, once it is predicted to gain under 4 meV more in the first or 8 meV in the second, and that gain is counted. One that runs out of steps may have up to 50 meV left. The size correction (after Kumagai and Oba) uses a static permittivity of 10.5 to 10.7 by axis.", "Only the nearest neighbours are listed, so longer bonds may be left out.", "A shallow level's depth isn't the hybrid's own, since the model takes its mass and permittivity from the study in r²SCAN.", "The remaining notes are on the crystal's structure and ground state.", "The gap in r²SCAN+rVV10 is typically 20 to 30% too narrow, by our tests.", "With spin–orbit coupling a gap in r²SCAN+rVV10 is usually too narrow, so it needn't be nearer the real one than the gap without."], "structure": {"cell": {"a": 4.446, "c": 21.933}, "sites": [["Cd", "3a", 0, 0, 0], ["Zn", "3a", 0, 0, 0.4977], ["Te", "3a", 0, 0, 0.128], ["Te", "3a", 0, 0, 0.6176]], "relaxed_in": "r²SCAN+rVV10", "starting_structure": "a calculated one from the Alexandria database"}, "values": {"host_band_gap_eV": 1.69, "stable_charges": [1, 0], "transition_levels": [{"charges": "+1/0", "above_valence_band_eV": 1.67, "below_conduction_band_eV": 0.01, "kind": "shallow donor"}]}, "ground_state": {"method": "r²SCAN+rVV10", "program": "our DFT code", "energy_above_hull_meV_per_atom": 21, "magnetic_order": "none"}, "notes_on_the_results": {"notes": ["VASP then ran HSE06 on two of the defect's structures and on the perfect cell, with the atoms held. Those are the states that were stable in r²SCAN or might become so, and the hybrid hasn't tested any other charge. The valence-band top is the perfect cell's highest level, moved by r²SCAN's step from its k-point to the true top, and the gap of 1.7 eV is HSE06's by our DFT code. These values leave out spin–orbit coupling, which narrows the ground state's gap by 0.27 eV.", "As the Fermi level rises through the gap, the defect's charge goes from +1 to 0. (+1/0) is shallow: no deeper state of its electron was found, and a hydrogen-like model with a calculated band mass of 0.12 free-electron masses binds it by roughly 0.015 eV. No negative state was found to be stable in the gap.", "Counting from the valence-band top, the study from r²SCAN+rVV10's energies, in the same gap, has (+1/0) shallow, about 0.015 eV from the conduction-band bottom by a hydrogen-like model.", "At a charge of +1, it has 4 Te at 2.63 to 2.69 Å, where Zn had 4 Te at 2.63 to 2.69 Å.", "The remaining notes are on the crystal's structure and ground state.", "Another structure of this formula, one from the Materials Project in space group I-42d, lies 18 meV per atom below the crystal."]}, "run_times": {"this_property": ["Our DFT code, r²SCAN single point, 2 runs (4 atoms): 6 s (108 k-points) and 7 s (338 k-points) on 4 vCPUs (AMD EPYC).", "Our DFT code, r²SCAN single point with band energies, 3 runs (4 atoms): from 4 s (108 k-points, bands at 3 k-points) to 15 s (196 k-points, bands at 4 k-points) on 4 vCPUs (AMD EPYC), summing to 27 s.", "Our DFT code, HSE06 single point (4 atoms, 108 k-points): 17 s on 16 vCPUs (AMD EPYC).", "Our DFT code, r²SCAN DFPT Γ-point phonons, permittivity and Born charges with their ground state (4 atoms, 196 k-points, 784-point k-mesh for the density and further k-points of its own for the field's response): 33 s on 16 vCPUs (AMD EPYC).", "pydefect, finite-size charge corrections, 13 runs: 3 s each on 4 vCPUs (AMD EPYC), summing to 39 s.", "Its runs, timed or not, include those on the perfect crystal, and the semilocal search for the defect's structures."]}}